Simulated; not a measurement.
{"title": "The resistivity that dilute Au adds to Cu", "method": "Plane-wave PAW DFT in our DFT code, at 570 eV with a Fermi–Dirac smearing of 0.1 eV. In a small cell of 64 sites, r²SCAN relaxed each defect from one or more shaken starts with no symmetry, and the lowest end was searched for lower electronic and magnetic states in each functional but LAK, which is run without spin, and only where r²SCAN finds no moment. A moment that gains under 0.01 eV is dropped. That form, and up to two within 0.2 eV of it, were then relaxed with their symmetry held in a large cell of 216 sites at the crystal's own lattice, which chose between them. The resistivity is that of a lone defect in the infinite metal, to all orders in the large cell's self-consistent potential (on 4×4×4 k-points), and is averaged over its equivalent sites and orientations. One at.% is one defect for each 100 of the crystal's atoms. PBEsol, RPBE and LAK take the same structure, scaled to their own volume of the crystal. It's the cold, dilute limit, with no phonons, clusters or Kondo effect, and with no spin–orbit coupling unless that is named.", "our tests": "In our r²SCAN tests on about ten symmetric defects in six good metals, a denser mesh or a smearing of 0.04 eV changed the resistivity by at most 2%, and a cell of half the size by at most 4% (or 5% for one very weak scatterer). On 28 impurities' places, about twice as many fresh starts of the same kinds found nothing lower by more than about 0.01 eV, but other kinds of start often did. The functionals' spread is no bound on the error. Where H, B, C, N, O, F, P, S, Cl or Ar stands for a host atom, it was also searched from farther off that site. That found a lower form or pair at about one site in five, as their records say. Other guests had that search only in a few roomy hosts. About 600 of the searched sites also had a wider search in VASP, which led to a still lower form or pair at about 4% of them, so some of the rest probably have one too.", "lab check": "This method passed its lab check on elemental metals. The main method differed from the measured residual resistivities of 67 solutes and vacancies, in 12 elemental metals, by 30% on average, where our limit for passing is 35%. The 6 vacancies were off by a factor of 1.6 on average (5 too high), and the 12 solutes in cobalt by a factor of 1.6 on average (11 too low). The worst was a magnetic solute, too low by a factor of 4.9 in r²SCAN, but within a quarter in three other functionals. The main method differed from 6 less certain values, among them Ru's only two, by a factor of 2.3 on average. We found no measurement for Rh, Ir or a compound.", "host": {"formula": "Cu", "structure": "fcc", "space group": "Fm-3m (225)", "a, b and c in r²SCAN, Å": [3.576, 3.576, 3.576]}, "defects": [{"defect": "Au on the Cu site", "the added resistivity in the dilute limit, in µΩ·cm per at.%, as a mean over directions": {"r²SCAN": 0.335, "PBEsol": 0.34, "RPBE": 0.305, "LAK": 0.334}, "the methods' range, as % of their mean": 11, "that resistivity from the small cell, in r²SCAN": {"relaxed": 0.322, "with the host's atoms left on their sites": 0.316, "relaxed, with spin–orbit coupling": 0.433}, "the relaxed defect, in r²SCAN": {"nearest atoms' distances from it, Å (and those of their sites in the perfect crystal)": ["12 Cu at 2.60 (2.53)"], "largest move of a host atom, Å": 0.07, "swelling of the crystal at a fixed number of sites, Å³, from the stress": 7.4, "Bader charge, e": -0.59}, "search": {"starts": 1}, "doubts": ["Some of these results are doubtful; see the notes after them."], "notes_on_the_results": {"doubts": ["Spin–orbit coupling, which these values lack, raises the small cell's by 34%."]}}], "series": ["The resistivity of Au in place of an atom in conductors for wiring", "The resistivity of foreign atoms on the Cu site of Cu"], "structures, in r²SCAN": {"crystal": {"primitive vectors, Å": [[0.0, 1.7879, 1.7879], [1.7879, 0.0, 1.7879], [1.7879, 1.7879, 0.0]], "atoms, Å": ["Cu 0 0 0"], "supercell, in primitive vectors": [[6, 0, 0], [0, 6, 0], [0, 0, 6]]}, "Au on the Cu site": {"place in the crystal, Å": [0.0, 0.0, 0.0], "nearest atoms, from there": ["Au 0 0 0", "Cu 1.836 1.836 0", "Cu -1.836 -1.836 0", "Cu 1.836 0 1.836", "Cu 0 -1.836 1.836", "Cu -1.836 0 -1.836", "Cu 0 1.836 -1.836", "Cu 0 1.836 1.836", "Cu -1.836 0 1.836", "Cu -1.836 1.836 0", "Cu 0 -1.836 -1.836", "Cu 1.836 0 -1.836", "Cu 1.836 -1.836 0", "Cu 0 0 3.584", "Cu 0 3.584 0", "Cu -3.584 0 0", "Cu 3.584 0 0", "Cu 0 -3.584 0", "Cu 0 0 -3.584"]}}, "run_times": ["r²SCAN relaxation of the perfect crystal in our DFT code (1 atoms): 4 s on 8 vCPUs (AMD EPYC).", "r²SCAN relaxations from several starts, without symmetry, in our DFT code (64 atoms): 434 s on 16 vCPUs (AMD EPYC).", "r²SCAN search for lower electronic states in our DFT code (64 atoms): 359 s on 16 vCPUs (Intel Xeon).", "PBEsol stresses of the perfect crystal, for its volume, in our DFT code (1 atoms): 5 s on 8 vCPUs (AMD EPYC).", "PBEsol search for lower electronic states in our DFT code (64 atoms): 83 s on 16 vCPUs (AMD EPYC).", "RPBE stresses of the perfect crystal, for its volume, in our DFT code (1 atoms): 6 s on 8 vCPUs (AMD EPYC).", "RPBE search for lower electronic states in our DFT code (64 atoms): 266 s on 16 vCPUs (Intel Xeon).", "r²SCAN relaxation in our DFT code (216 atoms): 141 s on 16 vCPUs (Intel Xeon 6975P-C).", "r²SCAN residual resistivity in our DFT code, 3 runs (64 to 216 atoms): 36 to 481 s each on 16 vCPUs (Intel Xeon 6975P-C).", "PBEsol residual resistivity in our DFT code (216 atoms): 406 s on 16 vCPUs (Intel Xeon 6975P-C).", "RPBE residual resistivity in our DFT code (216 atoms): 413 s on 16 vCPUs (Intel Xeon 6975P-C).", "LAK stresses of the perfect crystal, for its volume, in our DFT code (1 atoms): 6 s on 8 vCPUs (AMD EPYC).", "LAK residual resistivity in our DFT code (216 atoms): 699 s on 16 vCPUs (Intel Xeon).", "r²SCAN+SOC residual resistivity in our DFT code (64 atoms): 425 s on 16 vCPUs (Intel Xeon 6975P-C).", "r²SCAN single point on the perfect supercell in our DFT code, 2 runs (64 to 216 atoms): 12 to 35 s each on 16 vCPUs (AMD EPYC).", "PBEsol single point on the perfect supercell in our DFT code (216 atoms): 30 s on 16 vCPUs (AMD EPYC).", "RPBE single point on the perfect supercell in our DFT code (216 atoms): 32 s on 16 vCPUs (AMD EPYC).", "r²SCAN stresses of the perfect crystal, for its volume, in our DFT code (1 atoms): 7 s on 8 vCPUs (AMD EPYC)."]}